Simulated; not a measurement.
{"formula": "AgMnSnTe3", "space_group": "P2_1/m", "property": "relaxed structure and formation energy", "method": {"name": "r²SCAN+rVV10", "program": "dft"}, "notes": ["A learned potential took the relaxation's first steps, and DFT finished it. No distortion of lower symmetry was looked for, except any that an order of spins or orbitals brings, so the crystal may be unstable against one.", "The values with spin–orbit coupling rest on a further run, with no atom moved and the spins started along c. All the others leave it out.", "The hull is built from a list of measured and predicted phases of these elements, in the same method. Most of those were relaxed by a learned potential and then loosely by DFT, which in a few left the potential's cell as it was.", "In our tests the cohesive energies of 22 transition metals missed by 0.4 eV per atom on average, and a compound carries its elements' errors in proportion.", "The states at the Fermi level are averaged over about 0.1 eV.", "A label such as Te1 counts that element's sites, in the structure's order.", "Our list of phases has no other structure of this formula, so none was compared.", "A non-collinear magnetic order, of which none was calculated, may be lower.", "r²SCAN+rVV10 can give a metal moments that are too large, or that the real one lacks, and can choose the wrong order."], "structure": {"cell": {"a": 7.851, "b": 4.052, "c": 10.841, "beta": 107.08}, "sites": [["Ag", "2e", 0.0906, 0.25, 0.0993], ["Mn", "2e", 0.6993, 0.25, 0.632], ["Sn", "2e", 0.3103, 0.25, 0.8118], ["Te", "2e", 0.0604, 0.25, 0.3465], ["Te", "2e", 0.5444, 0.25, 0.3615], ["Te", "2e", 0.7033, 0.25, 0.9766]], "relaxed_in": "r²SCAN+rVV10", "before_relaxation": {"source": "a calculated one from the Alexandria database", "space_group": "P2_1/m", "cell": {"a": 7.932, "b": 4.064, "c": 11.019, "beta": 108.2}, "sites": [["Ag", "2e", 0.0965, 0.25, 0.1023], ["Mn", "2e", 0.6955, 0.25, 0.6321], ["Sn", "2e", 0.3052, 0.25, 0.8106], ["Te", "2e", 0.067, 0.25, 0.3468], ["Te", "2e", 0.5434, 0.25, 0.3649], ["Te", "2e", 0.7023, 0.25, 0.9782]]}}, "values": {"formation_energy_eV_per_atom": -0.241, "energy_above_hull_meV_per_atom": 87, "cohesive_energy_eV_per_atom": 3.18, "band_gap_eV": 0.0, "states_at_fermi_level_per_eV_per_atom": 0.25, "unenhanced_sommerfeld_coefficient_mJ_per_K2_per_mol_of_atoms": 0.58, "density_g_per_cm3": 6.69, "volume_Å3_per_atom": 27.47, "magnetic_order": "ferromagnetic", "kind_of_order_is_decided_in_this_method": true, "net_moment_μB_per_formula_unit": 4.05, "formation_energy_with_spin_orbit_eV_per_atom": -0.234, "band_gap_with_spin_orbit_eV": 0.0, "states_at_fermi_level_with_spin_orbit_per_eV_per_atom": 0.28, "dimensions_of_bonding": 3, "is_polar": false, "nearest_neighbours_Å": {"Mn–Te": 2.73, "Ag–Te": 2.76, "Sn–Te": 3.08}, "neighbours": {"Ag": "4 Te (1 at 2.76, 2 at 2.86 and 1 at 2.94 Å), 2 Ag at 2.99 Å and 2 Mn at 3.53 Å [AgTe₄ tetrahedron, angles 90 to 120°]", "Mn": "5 Te (2 at 2.73, 2 at 2.80 and 1 at 2.83 Å) and 2 Ag at 3.53 Å [MnTe₅ square pyramid]", "Sn": "7 Te at 3.08 to 3.55 Å", "Te1": "2 Mn at 2.73 Å, 1 Ag at 2.76 Å and 2 Sn at 3.55 Å", "Te2": "3 Mn (2 at 2.80 and 1 at 2.83 Å) and 2 Sn at 3.19 Å", "Te3": "3 Ag (2 at 2.86 and 1 at 2.94 Å) and 3 Sn (1 at 3.08 and 2 at 3.09 Å)"}, "shortest_distances_of_other_pairs_Å": {"Ag–Sn": 3.98}, "lowest_mixture_of_other_formulas": [{"formula": "AgSnTe2", "space_group": "R-3m", "share_of_atoms": 0.667, "formation_energy_eV_per_atom": -0.208, "structure_is_by_analogy": true}, {"formula": "MnTe", "space_group": "P4/nmm", "share_of_atoms": 0.333, "formation_energy_eV_per_atom": -0.568, "structure_is_from": "our own calculations"}], "energy_above_that_mixture_meV_per_atom": 87}, "notes_on_the_results": {"notes": ["Through its 4 Te, Ag shares edges with 2 Ag and 3 Sn, and corners with 2 Ag (Ag–Te–Ag 90°), 2 Mn and 5 Sn. Through its 5 Te, Mn shares edges with 4 Mn and 2 Sn, and corners with 2 Ag and 6 Sn. Through its 7 Te, Sn shares faces with 2 Sn, edges with 3 Ag, 2 Mn and 2 Sn, and corners with 5 Ag and 6 Mn.", "The formation energy is relative to fcc Ag, antiferromagnetic δ-Mn (lower in r²SCAN+rVV10 than its usual form), grey Sn and trigonal Te.", "The MnTe in the mixture lies 12 meV per atom below its usual form, which is in space group P6_3/mmc (COD 1537607).", "Its electrons could fill whole bands, but these overlap the next by at least 1.05 eV."], "on_the_method": {"known_error": "On compounds with a large volume per atom in our tests, it missed measured formation enthalpies by 0.06 eV per atom and volumes by 1.7% on average. Its competing phases and elements may have used any of our builds. Put on one zero, their energies agreed within 0.13 meV per atom in nine of ten, but about one magnetic run in fifty ended in another state."}}, "run_times": {"relaxation_and_ground_state": ["The learned potential PET-OMat, first guess at the structure, which DFT may not use (12 atoms): 7 s on 4 vCPUs (AMD EPYC).", "r²SCAN+rVV10 single point (12 atoms, 30 k-points, spin-polarised): 28 s on 4 vCPUs (Intel Xeon).", "r²SCAN+rVV10 single point, 14 runs (spin-polarised): from 9 s (12 atoms, 120 k-points, light settings) to 81 s (48 atoms, 30 k-points, light settings) on 16 vCPUs, summing to 7.8 min.", "r²SCAN+rVV10 relaxation, 2 runs (spin-polarised): 34 s (12 atoms, 120 k-points, 7 steps) and 76 s (24 atoms, 64 k-points, 6 steps) on 16 vCPUs.", "r²SCAN+rVV10 single point with band energies, 4 runs (12 atoms, 280 k-points, spin-polarised): from 25 s (bands at 68 k-points) to 53 s (bands at 15 k-points) on 16 vCPUs, summing to 2.9 min.", "r²SCAN+rVV10 single point with density of states (12 atoms, 70 k-points, 560-point k-mesh for the density of states, spin-polarised): 44 s on 16 vCPUs (AMD EPYC).", "r²SCAN+rVV10+SOC single point with density of states (12 atoms, 70 k-points, 560-point k-mesh for the density of states): 1.7 min on 16 vCPUs (AMD EPYC).", "Together these used 4.0 vCPU-hours."]}}